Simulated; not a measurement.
{"formula": "SrMg3Si3", "space_group": "Cmcm", "property": "surface energy and work function", "of": {"face": "(0 4 1)", "termination": "Sr, with Mg at 0.54 Å beneath it as cut"}, "method": {"name": "r²SCAN on a slab", "program": "dft", "known_error": "In our r²SCAN tests, work functions were 0.2 eV too low on average and up to 0.7 (37 faces of 16 crystals), and five elements' mean surface energies within 21% of measurement; compounds' are untested."}, "notes": ["The surface stress is rough: in our test on one face of a metal, it went from 0.8 to 1.9 N/m with the mesh and the thickness.", "The cut parts a slightly buckled plane of atoms, and a face that ends in the whole plane can have very different values.", "The cut breaks 10.0 Mg–Mg (3.16 to 3.19 Å), 10.0 Sr–Si (3.40 Å), 7.5 Mg–Si (2.71 to 2.74 Å), 7.5 Sr–Mg (3.53 to 3.54 Å) and 1.3 Si–Si (2.46 Å) bonds per nm², for the two new faces together.", "The slab is bare and stoichiometric. A learned potential (PET-OMat) chose its cut and starting positions, from which r²SCAN relaxed it. A reconstruction may have been missed, and no other thickness was tried."], "values": {"surface_energy_J_per_m2": 0.72, "work_function_eV": 2.41, "tensile_surface_stress_averaged_over_directions_N_per_m": 0.5, "outer_atoms_move_out_from_slab_middle_A": {"Sr": -0.29}}, "structure": {"cell": {"a": 4.543, "b": 30.3, "c": 4.476}, "sites": [["Sr", "4c", 0, 0.0561, 0.25], ["Mg", "4c", 0, 0.6458, 0.25], ["Mg", "4c", 0, 0.7496, 0.25], ["Mg", "4c", 0, 0.8538, 0.25], ["Si", "4c", 0, 0.1979, 0.25], ["Si", "4c", 0, 0.4048, 0.25], ["Si", "4c", 0, 0.483, 0.25]], "relaxed_in": "r²SCAN", "starting_structure": "a calculated one, made by putting other elements into a structure from the Materials Project or the Crystallography Open Database and relaxing it with the learned potential PET-OMat", "slab": {"atoms": 42, "thickness_A": 11.6, "surface_cell": {"a": 4.54, "b": 17.74, "gamma": 82.6}}}, "ground_state": {"method": "r²SCAN", "program": "dft", "energy_above_hull_meV_per_atom": 4, "magnetic_order": "none"}, "run_times": {"this_property": ["The learned potential PET-OMat, first guess at the structure, which DFT may not use (14 atoms): 8 s on 4 vCPUs (AMD EPYC).", "The learned potential PET-OMat, screening and relaxations of candidate slabs, 3 runs (at most 112 atoms): from 43 s (1 face) to 5.7 min (16 faces) on 16 vCPUs (AMD EPYC), summing to 8.1 min.", "r²SCAN relaxation in a fixed cell, 3 runs (cell with vacuum): from 78 s (42 atoms, 24 k-points, 5 steps) to 1.8 min (42 atoms, 27 k-points, 7 steps) on 16 vCPUs (Intel Xeon), summing to 4.8 min.", "r²SCAN single point, 6 runs: from 20 s (14 atoms, 754 k-points) to 3.1 min (42 atoms, 48 k-points, cell with vacuum) on 16 vCPUs, summing to 8.1 min.", "Together these used 5.6 vCPU-hours.", "These runs were for 3 cuts of its faces together."]}}